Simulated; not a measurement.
{"formula": "Li2Pt3B", "space_group": "P4_332", "property": "relaxed structure and ground state", "method": {"name": "revPBE+D3", "program": "dft", "in_general": "The crystal is relaxed with density functional theory in a plane-wave PAW code, using revPBE+D3, with spin. That is revPBE, a GGA functional, with the D3(BJ) correction for dispersion forces. DFT starts from a learned potential's guess (PET-MAD or PET-OMat) where that lies near the starting structure, and from the starting structure too where the guess goes far. A few collinear magnetic orders are tried wherever a moment survives, and the relaxation keeps the starting symmetry unless such an order lowers it. All this is at 0 K, for perfectly ordered crystals, without zero-point energy, spin–orbit coupling or a Hubbard U."}, "structure": {"cell": {"a": 6.701}, "sites": [["Li", "8c", 0.4453, 0.4453, 0.4453], ["Pt", "12d", 0.125, 0.6897, 0.5603], ["B", "4a", 0.125, 0.125, 0.125]], "relaxed_in": "revPBE+D3", "starting_structure": "a measured one from the Crystallography Open Database", "before_relaxation": {"space_group": "P4_332", "cell": {"a": 6.755}, "sites": [["Li", "8c", 0.457, 0.457, 0.457], ["Pt", "12d", 0.125, 0.6921, 0.5579], ["B", "4a", 0.125, 0.125, 0.125]]}}, "values": {"volume_Å3_per_atom": 12.54, "density_g_per_cm3": 13.47, "formation_energy_eV_per_atom": -0.585, "band_gap_eV": 0.0, "magnetic_order": "none"}, "measured": ["Measured at an unlisted temperature: a = 6.755 Å (Eibenstein and Jung, Journal of Solid State Chemistry, 1997; COD 1511225). The relaxed volume is 2.4% smaller. In the measured cell, the relaxed fractional coordinates put every atom within 0.14 Å of its measured place. One Pt atom's 2 nearest Li in the measured crystal lie at a mean of 2.63 Å, and in the relaxed one the same atoms lie at a mean of 2.73 Å. Either the calculation or the measurement may be at fault, since published coordinates are often much less sure than the cell."], "notes_on_the_results": {"notes": ["Relaxed Li₂Pt₃B: space group P4_332, 24 atoms in the primitive cell, 12.54 Å³ per atom, 13.47 g/cm³", "Neighbours: Li has 3 Li at 2.55 Å and 9 Pt (3 at 2.73, 3 at 2.77 and 3 at 2.81 Å). Pt has 2 B at 2.13 Å (149° apart), 6 Li (2 at 2.73, 2 at 2.77 and 2 at 2.81 Å) and 4 Pt at 2.73 Å. B has 6 Pt at 2.13 Å.", "Formation energy: −0.585 eV per atom, from bcc Li (space group Im-3m), fcc Pt (space group Fm-3m) and α-rhombohedral B (space group R-3m).", "Magnetism: no moments. No lower state came from starting with parallel spins.", "Band gap (revPBE+D3): none, so it is a metal. The density of states at the Fermi level, averaged over about 0.1 eV, is 0.37 per eV per atom."]}, "run_times": {"this_calculation": ["revPBE+D3 single point, 5 runs (24 atoms): from 8 s (108 k-points, light settings) to 23 s (500 k-points) on 4 vCPUs (AMD EPYC), summing to 74 s.", "revPBE+D3 relaxation (24 atoms, 128 k-points, 5 steps): 15 s on 16 vCPUs (Intel Xeon).", "revPBE+D3 single point with band energies (24 atoms, 256 k-points, bands at 48 k-points): 11 s on 16 vCPUs (AMD EPYC).", "s-dftd3, D3 dispersion energies at several volumes (24 atoms): 1 s on 4 vCPUs (AMD EPYC).", "Together these used 12 vCPU-minutes."]}}